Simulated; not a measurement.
{"formula": "GaTe", "space_group": "C2/m", "property": "sound speeds, the Debye temperature, and rough estimates of the thermal conductivity", "method": {"name": "Christoffel's equation for sound, starting from the crystal as relaxed in rev-vdW-DF2", "program": "VASP 6.6.1", "run_in": "rev-vdW-DF2", "by_quantity": ["Debye temperature, longitudinal speed of sound, transverse speed of sound: rev-vdW-DF2, from the elastic constants"], "in_general": "The elastic constants, from strained cells in the ground state's own method, give the speeds and the Debye temperature. Cahill's model gives the conductivity of a glass, and Slack's formula a rough one for the crystal, with no scattering calculated and the anharmonicity guessed from Poisson's ratio. In our test on 51 measured crystals, with r²SCAN's elastic constants, Slack's was typically off by a factor of 2.6, either way. The ground state's own program gives the stresses. Our own scripts fit the elastic constants to them, and apply the published formulas."}, "structure": {"cell": {"a": 17.429, "b": 4.133, "c": 10.509, "beta": 103.62}, "sites": [["Ga", "4i", 0.0634, 0, 0.0821], ["Ga", "4i", 0.2591, 0, 0.7008], ["Ga", "4i", 0.3638, 0, 0.581], ["Te", "4i", 0.0384, 0, 0.3286], ["Te", "4i", 0.3427, 0, 0.3202], ["Te", "4i", 0.3423, 0, 0.9515]], "relaxed_in": "rev-vdW-DF2", "starting_structure": "a measured one from the Crystallography Open Database"}, "values": {"longitudinal_sound_speed_of_a_polycrystal_in_km/s": 2.82, "shear_sound_speed_of_a_polycrystal_in_km/s": 1.65, "Debye_mean_of_the_sound_speeds_in_km/s": 1.74, "highest_sound_speed_in_any_direction_in_km/s": 3.64, "lowest_sound_speed_in_any_direction_in_km/s": 1.14, "acoustic_impedance_of_a_polycrystal_in_MRayl": 15.1, "Debye_temperature_from_the_elastic_constants_in_K": 166, "least_lattice_thermal_conductivity_at_300_K_by_Cahill's_model_in_W/(m_K)": 0.34, "lattice_thermal_conductivity_at_300_K_by_Slack's_formula_in_W/(m_K)": 1.4}, "notes_on_the_results": {"notes": ["Sound, from the elastic constants by VASP's rev-vdW-DF2: in a polycrystal 2.82 km/s lengthwise and 1.65 in shear, from a bulk modulus of 23.2 GPa, a shear modulus of 14.6 GPa and a density of 5.34 g/cm³. Its acoustic impedance is 15.1 MRayl.", "The three waves' speeds in km/s are 2.48, 1.96 and 1.33 along a; 3.64, 2.16 and 1.14 along b; 3.25, 1.33 and 1.24 along c. Over all directions they range from 1.14 to 3.64.", "Debye temperature: 166 K, from a mean speed of 1.74 km/s, which is over the single crystal's directions and weights the slowest waves most.", "Cahill's model gives 0.34 W/(m K) at 300 K for the conductivity that its lattice would have as a glass, which is roughly the least that it could have.", "Slack's formula gives 1.4 W/(m K) at 300 K, for 12 atoms in the primitive cell and a Grüneisen parameter of 1.46, which is only guessed from Poisson's ratio, 0.24. No scattering of phonons was calculated."]}, "run_times": {"this_calculation": ["The learned potential PET-OMat, finite-difference Hessian to precondition DFT's relaxation, 9 runs (12 atoms): 11 to 12 s each on 4 vCPUs (AMD EPYC), summing to 1.7 min.", "VASP, rev-vdW-DF2 relaxation in a fixed cell for the elastic constants, 9 runs (12 atoms, 144 k-points): from 5.6 min to 11 min (both of those: 3 steps) on 16 vCPUs, summing to 68 min.", "VASP, rev-vdW-DF2 single point for the elastic constants (12 atoms, 144 k-points): 3.2 min on 16 vCPUs (AMD EPYC).", "Together these used 19 vCPU-hours."]}}